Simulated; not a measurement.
{"formula": "CaZrSi2O7", "space_group": "C2", "property": "infrared spectrum", "method": {"name": "r²SCAN, from the harmonic vibrations at Γ and the Born charges", "program": "dft", "known_error": "In our tests of r²SCAN on 200 measured infrared and Raman lines of 41 crystals, half of the frequencies were within 1.6% and nine in ten within 7%, soft ones worst, but no intensity was compared with a measurement."}, "notes": ["By symmetry, the optical modes are 14A + 16B, seen in both Raman and infrared spectra.", "Only a few kinds of bond are examined in naming a mode's motion, so it may also stretch others.", "The lines are at their harmonic, transverse frequencies. Stability away from Γ wasn't calculated. Intensities are areas, averaged over directions and for a mole of the formula as it's written. A relative one has the largest as 100. Brackets give the direction of the field that is absorbed. Only the main shares of the kinetic energy are given.", "The remaining notes are on the crystal's structure and ground state.", "The gap in r²SCAN is typically 20 to 30% too narrow, by our tests."], "caution": "Some of these results are doubtful; see the notes after them.", "structure": {"cell": {"a": 6.855, "b": 8.675, "c": 4.69, "beta": 101.52}, "sites": [["Ca", "2a", 0, 0, 0], ["Zr", "2a", 0, 0.6084, 0], ["Si", "4c", 0.2132, 0.2858, 0.4186], ["O", "2b", 0, 0.2338, 0.5], ["O", "4c", 0.1247, 0.7929, 0.2802], ["O", "4c", 0.1909, 0.4469, 0.2366], ["O", "4c", 0.235, 0.6464, 0.7872]], "relaxed_in": "r²SCAN", "starting_structure": "a measured one from the Crystallography Open Database"}, "values": {"infrared_active_lines": 30, "strongest_line_cm-1": 920, "its_intensity_km_per_mol": 2197, "total_intensity_km_per_mol": 10694, "highest_polar_longitudinal_frequency_cm-1": 1103, "lines": [{"frequency_cm-1": 83, "symmetry": "B (⊥ b)", "relative_intensity": 5, "raman_active": true, "kinetic_energy": "Ca 77%"}, {"frequency_cm-1": 152, "symmetry": "B (⊥ b)", "relative_intensity": 0, "raman_active": true, "kinetic_energy": "O 70%, Zr 15%"}, {"frequency_cm-1": 152, "symmetry": "A (∥ b)", "relative_intensity": 0, "raman_active": true, "kinetic_energy": "O 87%", "motion": "bends Si₂O₇ groups"}, {"frequency_cm-1": 185, "symmetry": "A (∥ b)", "relative_intensity": 0, "raman_active": true, "kinetic_energy": "O 61%, Ca 24%"}, {"frequency_cm-1": 202, "symmetry": "B (⊥ b)", "relative_intensity": 2, "raman_active": true, "kinetic_energy": "O 81%", "motion": "turns Si₂O₇ groups"}, {"frequency_cm-1": 209, "symmetry": "B (⊥ b)", "relative_intensity": 6, "raman_active": true, "kinetic_energy": "O 52%, Ca 36%"}, {"frequency_cm-1": 235, "symmetry": "A (∥ b)", "relative_intensity": 10, "raman_active": true, "kinetic_energy": "O 58%, Zr 33%"}, {"frequency_cm-1": 260, "symmetry": "B (⊥ b)", "relative_intensity": 15, "raman_active": true, "kinetic_energy": "Zr 47%, O 36%"}, {"frequency_cm-1": 287, "symmetry": "B (⊥ b)", "relative_intensity": 41, "raman_active": true, "kinetic_energy": "O 54%, Zr 29%"}, {"frequency_cm-1": 302, "symmetry": "A (∥ b)", "relative_intensity": 1, "raman_active": true, "kinetic_energy": "O 54%, Ca 38%"}, {"frequency_cm-1": 342, "symmetry": "A (∥ b)", "relative_intensity": 32, "raman_active": true, "kinetic_energy": "O 67%, Zr 17%", "motion": "stretches Zr–O"}, {"frequency_cm-1": 364, "symmetry": "B (⊥ b)", "relative_intensity": 8, "raman_active": true, "kinetic_energy": "O 88%", "motion": "bends Si₂O₇ groups"}, {"frequency_cm-1": 365, "symmetry": "A (∥ b)", "relative_intensity": 3, "raman_active": true, "kinetic_energy": "O 87%", "motion": "bends Si₂O₇ groups"}, {"frequency_cm-1": 373, "symmetry": "B (⊥ b)", "relative_intensity": 0, "raman_active": true, "kinetic_energy": "O 70%, Ca 20%"}, {"frequency_cm-1": 404, "symmetry": "B (⊥ b)", "relative_intensity": 5, "raman_active": true, "kinetic_energy": "O 68%, Si 27%", "motion": "bends Si₂O₇ groups"}, {"frequency_cm-1": 430, "symmetry": "A (∥ b)", "relative_intensity": 0, "raman_active": true, "kinetic_energy": "O 93%", "motion": "bends Si₂O₇ groups"}, {"frequency_cm-1": 454, "symmetry": "B (⊥ b)", "relative_intensity": 31, "raman_active": true, "kinetic_energy": "O 74%, Si 18%", "motion": "bends Si₂O₇ groups"}, {"frequency_cm-1": 488, "symmetry": "A (∥ b)", "relative_intensity": 3, "raman_active": true, "kinetic_energy": "O 59%, Si 36%", "motion": "bends Si₂O₇ groups"}, {"frequency_cm-1": 501, "symmetry": "B (⊥ b)", "relative_intensity": 0, "raman_active": true, "kinetic_energy": "O 61%, Si 31%", "motion": "bends Si₂O₇ groups"}, {"frequency_cm-1": 530, "symmetry": "A (∥ b)", "relative_intensity": 7, "raman_active": true, "kinetic_energy": "O 57%, Si 40%", "motion": "bends Si₂O₇ groups"}, {"frequency_cm-1": 545, "symmetry": "A (∥ b)", "relative_intensity": 4, "raman_active": true, "kinetic_energy": "O 94%", "motion": "bends Si₂O₇ groups"}, {"frequency_cm-1": 574, "symmetry": "B (⊥ b)", "relative_intensity": 26, "raman_active": true, "kinetic_energy": "O 69%, Si 24%", "motion": "bends Si₂O₇ groups"}, {"frequency_cm-1": 673, "symmetry": "A (∥ b)", "relative_intensity": 4, "raman_active": true, "kinetic_energy": "Si 61%, O 39%", "motion": "stretches Si–O symmetrically"}, {"frequency_cm-1": 860, "symmetry": "B (⊥ b)", "relative_intensity": 47, "raman_active": true, "kinetic_energy": "O 85%", "motion": "stretches Si–O"}, {"frequency_cm-1": 885, "symmetry": "A (∥ b)", "relative_intensity": 90, "raman_active": true, "kinetic_energy": "O 62%, Si 38%", "motion": "stretches Si–O antisymmetrically"}, {"frequency_cm-1": 910, "symmetry": "B (⊥ b)", "relative_intensity": 12, "raman_active": true, "kinetic_energy": "O 61%, Si 39%", "motion": "stretches Si–O antisymmetrically"}, {"frequency_cm-1": 920, "symmetry": "B (⊥ b)", "relative_intensity": 100, "raman_active": true, "kinetic_energy": "O 59%, Si 41%", "motion": "stretches Si–O antisymmetrically"}, {"frequency_cm-1": 938, "symmetry": "A (∥ b)", "relative_intensity": 4, "raman_active": true, "kinetic_energy": "O 66%, Si 34%", "motion": "stretches Si–O antisymmetrically"}, {"frequency_cm-1": 972, "symmetry": "A (∥ b)", "relative_intensity": 0, "raman_active": true, "kinetic_energy": "O 79%, Si 21%", "motion": "stretches Si–O"}, {"frequency_cm-1": 1038, "symmetry": "B (⊥ b)", "relative_intensity": 28, "raman_active": true, "kinetic_energy": "O 87%", "motion": "stretches Si–O antisymmetrically"}]}, "ground_state": {"method": "r²SCAN", "program": "dft", "energy_above_hull_meV_per_atom": 9, "magnetic_order": "none"}, "notes_on_the_results": {"notes": ["The second strongest line, at 885 cm⁻¹, is 90% as strong as the strongest, so a small error could make them change places.", "The Born charges, as means over directions and each element's atoms, are 2.44 for Ca, 5.05 for Zr, 3.60 for Si and −2.10 for O. A line's dipole needn't follow from the mean Born charges, since their principal values run from −3.68 to −1.22 for O."]}, "run_times": {"this_property": ["r²SCAN DFPT Γ-point phonons, permittivity and Born charges with their ground state (11 atoms, 75 k-points, further k-points of its own for the field's response): 24 s on 16 vCPUs (AMD EPYC)."]}}